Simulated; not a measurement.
{"series": "Core levels of the products of the adsorption of EtOH on bixbyite Y₂O₃(111)", "what_changes": "how the surface is ended", "about": "These values are gathered from the members' own records, and the series may have further members that aren't given here. A pair of members is compared in the methods that have both. The methods disagree on it if two put it in opposite orders, each by more than any stated margin, and it's otherwise too close to tell if one is within that margin. Signs are counted likewise. A percentage is null where the mean size is within the margin. Agreement between methods doesn't show that they're right.", "quantities": [{"quantity": "O 1s binding energy from the clean face's vacuum level, in eV", "methods_and_checks": ["Plane-wave PAW DFT in VASP 6.6.1, as the difference of total energies with and without a core hole, corrected on a surface for the hole's periodic images. Each functional takes the same structure, which r²SCAN+rVV10 in our DFT code relaxed, mostly from a learned potential's proposal. Each element's binding energies are tied to one measured line, so the functionals' agreement on their size shows little, and it's their changes between members that test them. The runs have a frozen core, and on our test molecules r²SCAN's 2p shifts of Al, Si, P and S were on average 6 to 7% larger than all-electron PySCF's, by up to 0.6 eV, and some metals' were off by as large a share or more. A small shift whose initial- and final-state parts nearly cancel can be off by a larger one. A member with unlike atoms of an element gives the sort that its note names. Unless the quantity names an element, that atom can be of another element from one member to the next, as the one that binds comes first. Outside metals each face has its own zero, its vacuum level, so a change of binding energy between faces includes that of their potentials, and spectra wouldn't show it as it stands. Members can differ in their site and coverage, and their own records have the known errors."], "members": [{"member": "bare bixbyite Y₂O₃(111)", "note": "1s of O in C2H5O, bonded to C, and to 2 Y of the surface; its sort is unchecked against measurements", "r²SCAN": 535.45, "HSE06": 535.41, "PBEsol": 535.59}, {"member": "hydroxylated bixbyite Y₂O₃(111), with 3.1 bridging OH per nm²", "note": "1s of O in C2H5O, bonded to C, and to Y of the surface; its sort is unchecked against measurements", "r²SCAN": 534.11, "HSE06": 534.03, "PBEsol": 534.3}], "agreement": {"margin": 0.1, "all methods": {"on_each_member's_sign": {"agree": 2, "disagree": 0}, "on_each_pair's_order": {"agree": 1, "disagree": 0}}, "HSE06 against r²SCAN": {"on_each_member's_sign": {"agree": 2, "disagree": 0}, "on_each_pair's_order": {"agree": 1, "disagree": 0}, "mean_difference": -0.06, "mean_absolute_difference_as_percent_of_the_mean_size": 0.0, "mean_absolute_difference_in_changes_between_members_as_percent_of_their_mean_size": 3.0}, "PBEsol against r²SCAN": {"on_each_member's_sign": {"agree": 2, "disagree": 0}, "on_each_pair's_order": {"agree": 1, "disagree": 0}, "mean_difference": 0.165, "mean_absolute_difference_as_percent_of_the_mean_size": 0.0, "mean_absolute_difference_in_changes_between_members_as_percent_of_their_mean_size": 3.7}}}, {"quantity": "shift from free EtOH's O bonded to H and C, in eV", "methods_and_checks": ["Plane-wave PAW DFT in VASP 6.6.1, as the difference of total energies with and without a core hole, corrected on a surface for the hole's periodic images. Each functional takes the same structure, which r²SCAN+rVV10 in our DFT code relaxed, mostly from a learned potential's proposal. Each element's binding energies are tied to one measured line, so the functionals' agreement on their size shows little, and it's their changes between members that test them. The runs have a frozen core, and on our test molecules r²SCAN's 2p shifts of Al, Si, P and S were on average 6 to 7% larger than all-electron PySCF's, by up to 0.6 eV, and some metals' were off by as large a share or more. A small shift whose initial- and final-state parts nearly cancel can be off by a larger one. A member with unlike atoms of an element gives the sort that its note names. Unless the quantity names an element, that atom can be of another element from one member to the next, as the one that binds comes first. Outside metals each face has its own zero, its vacuum level, so a change of binding energy between faces includes that of their potentials, and spectra wouldn't show it as it stands. Members can differ in their site and coverage, and their own records have the known errors."], "members": [{"member": "bare bixbyite Y₂O₃(111)", "note": "1s of O in C2H5O, bonded to C, and to 2 Y of the surface; counted from free EtOH's O bonded to H and C; its sort is unchecked against measurements", "r²SCAN": -3.31, "HSE06": -3.35, "PBEsol": -3.24}, {"member": "hydroxylated bixbyite Y₂O₃(111), with 3.1 bridging OH per nm²", "note": "1s of O in C2H5O, bonded to C, and to Y of the surface; counted from free EtOH's O bonded to H and C; its sort is unchecked against measurements", "r²SCAN": -4.66, "HSE06": -4.74, "PBEsol": -4.54}], "agreement": {"margin": 0.1, "all methods": {"on_each_member's_sign": {"agree": 2, "disagree": 0}, "on_each_pair's_order": {"agree": 1, "disagree": 0}}, "HSE06 against r²SCAN": {"on_each_member's_sign": {"agree": 2, "disagree": 0}, "on_each_pair's_order": {"agree": 1, "disagree": 0}, "mean_difference": -0.06, "mean_absolute_difference_as_percent_of_the_mean_size": 1.5, "mean_absolute_difference_in_changes_between_members_as_percent_of_their_mean_size": 3.0}, "PBEsol against r²SCAN": {"on_each_member's_sign": {"agree": 2, "disagree": 0}, "on_each_pair's_order": {"agree": 1, "disagree": 0}, "mean_difference": 0.095, "mean_absolute_difference_as_percent_of_the_mean_size": 2.4, "mean_absolute_difference_in_changes_between_members_as_percent_of_their_mean_size": 3.7}}}, {"quantity": "C 1s binding energy from the clean face's vacuum level, in eV", "methods_and_checks": ["Plane-wave PAW DFT in VASP 6.6.1, as the difference of total energies with and without a core hole, corrected on a surface for the hole's periodic images. Each functional takes the same structure, which r²SCAN+rVV10 in our DFT code relaxed, mostly from a learned potential's proposal. Each element's binding energies are tied to one measured line, so the functionals' agreement on their size shows little, and it's their changes between members that test them. The runs have a frozen core, and on our test molecules r²SCAN's 2p shifts of Al, Si, P and S were on average 6 to 7% larger than all-electron PySCF's, by up to 0.6 eV, and some metals' were off by as large a share or more. A small shift whose initial- and final-state parts nearly cancel can be off by a larger one. A member with unlike atoms of an element gives the sort that its note names. Unless the quantity names an element, that atom can be of another element from one member to the next, as the one that binds comes first. Outside metals each face has its own zero, its vacuum level, so a change of binding energy between faces includes that of their potentials, and spectra wouldn't show it as it stands. Members can differ in their site and coverage, and their own records have the known errors."], "members": [{"member": "bare bixbyite Y₂O₃(111)", "note": "1s of C in C2H5O, bonded to 2 H, O and C; its sort is unchecked against measurements", "r²SCAN": 291.27, "HSE06": 291.31, "PBEsol": 291.24}, {"member": "hydroxylated bixbyite Y₂O₃(111), with 3.1 bridging OH per nm²", "note": "1s of C in C2H5O, bonded to 2 H, O and C; its sort is unchecked against measurements", "r²SCAN": 290.21, "HSE06": 290.22, "PBEsol": 290.21}], "agreement": {"margin": 0.1, "all methods": {"on_each_member's_sign": {"agree": 2, "disagree": 0}, "on_each_pair's_order": {"agree": 1, "disagree": 0}}, "HSE06 against r²SCAN": {"on_each_member's_sign": {"agree": 2, "disagree": 0}, "on_each_pair's_order": {"agree": 1, "disagree": 0}, "mean_difference": 0.025, "mean_absolute_difference_as_percent_of_the_mean_size": 0.0, "mean_absolute_difference_in_changes_between_members_as_percent_of_their_mean_size": 2.8}, "PBEsol against r²SCAN": {"on_each_member's_sign": {"agree": 2, "disagree": 0}, "on_each_pair's_order": {"agree": 1, "disagree": 0}, "mean_difference": -0.015, "mean_absolute_difference_as_percent_of_the_mean_size": 0.0, "mean_absolute_difference_in_changes_between_members_as_percent_of_their_mean_size": 2.8}}}, {"quantity": "shift from free EtOH's C bonded to 2 H, O and C, in eV", "methods_and_checks": ["Plane-wave PAW DFT in VASP 6.6.1, as the difference of total energies with and without a core hole, corrected on a surface for the hole's periodic images. Each functional takes the same structure, which r²SCAN+rVV10 in our DFT code relaxed, mostly from a learned potential's proposal. Each element's binding energies are tied to one measured line, so the functionals' agreement on their size shows little, and it's their changes between members that test them. The runs have a frozen core, and on our test molecules r²SCAN's 2p shifts of Al, Si, P and S were on average 6 to 7% larger than all-electron PySCF's, by up to 0.6 eV, and some metals' were off by as large a share or more. A small shift whose initial- and final-state parts nearly cancel can be off by a larger one. A member with unlike atoms of an element gives the sort that its note names. Unless the quantity names an element, that atom can be of another element from one member to the next, as the one that binds comes first. Outside metals each face has its own zero, its vacuum level, so a change of binding energy between faces includes that of their potentials, and spectra wouldn't show it as it stands. Members can differ in their site and coverage, and their own records have the known errors."], "members": [{"member": "bare bixbyite Y₂O₃(111)", "note": "1s of C in C2H5O, bonded to 2 H, O and C; counted from free EtOH's C bonded to 2 H, O and C; its sort is unchecked against measurements", "r²SCAN": -1.07, "HSE06": -1.07, "PBEsol": -1.12}, {"member": "hydroxylated bixbyite Y₂O₃(111), with 3.1 bridging OH per nm²", "note": "1s of C in C2H5O, bonded to 2 H, O and C; counted from free EtOH's C bonded to 2 H, O and C; its sort is unchecked against measurements", "r²SCAN": -2.13, "HSE06": -2.16, "PBEsol": -2.14}], "agreement": {"margin": 0.1, "all methods": {"on_each_member's_sign": {"agree": 2, "disagree": 0}, "on_each_pair's_order": {"agree": 1, "disagree": 0}}, "HSE06 against r²SCAN": {"on_each_member's_sign": {"agree": 2, "disagree": 0}, "on_each_pair's_order": {"agree": 1, "disagree": 0}, "mean_difference": -0.015, "mean_absolute_difference_as_percent_of_the_mean_size": 0.9, "mean_absolute_difference_in_changes_between_members_as_percent_of_their_mean_size": 2.8}, "PBEsol against r²SCAN": {"on_each_member's_sign": {"agree": 2, "disagree": 0}, "on_each_pair's_order": {"agree": 1, "disagree": 0}, "mean_difference": -0.03, "mean_absolute_difference_as_percent_of_the_mean_size": 1.9, "mean_absolute_difference_in_changes_between_members_as_percent_of_their_mean_size": 3.8}}}, {"quantity": "shift from free EtOH's C bonded to 3 H and C, in eV", "methods_and_checks": ["Plane-wave PAW DFT in VASP 6.6.1, as the difference of total energies with and without a core hole, corrected on a surface for the hole's periodic images. Each functional takes the same structure, which r²SCAN+rVV10 in our DFT code relaxed, mostly from a learned potential's proposal. Each element's binding energies are tied to one measured line, so the functionals' agreement on their size shows little, and it's their changes between members that test them. The runs have a frozen core, and on our test molecules r²SCAN's 2p shifts of Al, Si, P and S were on average 6 to 7% larger than all-electron PySCF's, by up to 0.6 eV, and some metals' were off by as large a share or more. A small shift whose initial- and final-state parts nearly cancel can be off by a larger one. A member with unlike atoms of an element gives the sort that its note names. Unless the quantity names an element, that atom can be of another element from one member to the next, as the one that binds comes first. Outside metals each face has its own zero, its vacuum level, so a change of binding energy between faces includes that of their potentials, and spectra wouldn't show it as it stands. Members can differ in their site and coverage, and their own records have the known errors."], "members": [{"member": "bare bixbyite Y₂O₃(111)", "note": "1s of C in C2H5O, bonded to 3 H and C; counted from free EtOH's C bonded to 3 H and C; its sort is unchecked against measurements", "r²SCAN": -0.54, "HSE06": -0.51, "PBEsol": -0.61}, {"member": "hydroxylated bixbyite Y₂O₃(111), with 3.1 bridging OH per nm²", "note": "1s of C in C2H5O, bonded to 3 H and C; counted from free EtOH's C bonded to 3 H and C; its sort is unchecked against measurements", "r²SCAN": -1.69, "HSE06": -1.68, "PBEsol": -1.73}], "agreement": {"margin": 0.1, "all methods": {"on_each_member's_sign": {"agree": 2, "disagree": 0}, "on_each_pair's_order": {"agree": 1, "disagree": 0}}, "HSE06 against r²SCAN": {"on_each_member's_sign": {"agree": 2, "disagree": 0}, "on_each_pair's_order": {"agree": 1, "disagree": 0}, "mean_difference": 0.02, "mean_absolute_difference_as_percent_of_the_mean_size": 1.8, "mean_absolute_difference_in_changes_between_members_as_percent_of_their_mean_size": 1.7}, "PBEsol against r²SCAN": {"on_each_member's_sign": {"agree": 2, "disagree": 0}, "on_each_pair's_order": {"agree": 1, "disagree": 0}, "mean_difference": -0.055, "mean_absolute_difference_as_percent_of_the_mean_size": 4.9, "mean_absolute_difference_in_changes_between_members_as_percent_of_their_mean_size": 2.6}}}, {"quantity": "shift from the substrate's own line, of a surface atom that the species has changed, in eV", "methods_and_checks": ["Plane-wave PAW DFT in VASP 6.6.1, as the difference of total energies with and without a core hole, corrected on a surface for the hole's periodic images. Each functional takes the same structure, which r²SCAN+rVV10 in our DFT code relaxed, mostly from a learned potential's proposal. Each element's binding energies are tied to one measured line, so the functionals' agreement on their size shows little, and it's their changes between members that test them. The runs have a frozen core, and on our test molecules r²SCAN's 2p shifts of Al, Si, P and S were on average 6 to 7% larger than all-electron PySCF's, by up to 0.6 eV, and some metals' were off by as large a share or more. A small shift whose initial- and final-state parts nearly cancel can be off by a larger one. A member with unlike atoms of an element gives the sort that its note names. Unless the quantity names an element, that atom can be of another element from one member to the next, as the one that binds comes first. Outside metals each face has its own zero, its vacuum level, so a change of binding energy between faces includes that of their potentials, and spectra wouldn't show it as it stands. Members can differ in their site and coverage, and their own records have the known errors."], "members": [{"member": "bare bixbyite Y₂O₃(111)", "note": "3d5/2 of surface Y bonded to 5 O, and to O of the species; its sort is unchecked against measurements", "r²SCAN": 0.3, "HSE06": 0.32, "PBEsol": 0.29}, {"member": "hydroxylated bixbyite Y₂O₃(111), with 3.1 bridging OH per nm²", "note": "3d5/2 of surface Y bonded to 5 O, and to O of the species; its sort is unchecked against measurements", "r²SCAN": 0.17, "HSE06": 0.19, "PBEsol": 0.13}], "agreement": {"margin": 0.1, "all methods": {"on_each_member's_sign": {"agree": 2, "disagree": 0}, "on_each_pair's_order": {"agree": 1, "disagree": 0}}, "HSE06 against r²SCAN": {"on_each_member's_sign": {"agree": 2, "disagree": 0}, "on_each_pair's_order": {"agree": 1, "disagree": 0}, "mean_difference": 0.02, "mean_absolute_difference_as_percent_of_the_mean_size": 8.5, "mean_absolute_difference_in_changes_between_members_as_percent_of_their_mean_size": 0.0}, "PBEsol against r²SCAN": {"on_each_member's_sign": {"agree": 2, "disagree": 0}, "on_each_pair's_order": {"agree": 1, "disagree": 0}, "mean_difference": -0.025, "mean_absolute_difference_as_percent_of_the_mean_size": 10.6, "mean_absolute_difference_in_changes_between_members_as_percent_of_their_mean_size": 23.1}}}]}